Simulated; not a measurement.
{"formula": "ScMg4In5", "space_group": "P4/mmm", "property": "electric field gradients and quadrupole couplings", "method": {"name": "r²SCAN", "program": "dft", "known_error": "In our tests on 74 crystals, none a known magnet or with a U, 83 quadrupole couplings lay typically 10% from the measured ones, but small ones can be far off, and in four salts with nearly degenerate d orbitals Fe's Mössbauer splittings were mostly 1.6 to 3 times too large."}, "notes": ["The gradients are for atoms at rest. Vzz is the tensor's principal value of largest size. A coupling is the size of eQVzz/h, for the isotope's tabulated quadrupole moment Q (Stone, IAEA, INDC(NDS)-0833, 2021). A site's number counts its element's sites in the structure's order.", "Spin–orbit coupling is left out, which can move the gradients at and beside In. In our tests it moved some heavy elements' by next to nothing, and Bi's in Bi₂Se₃ by over half.", "The gradients are those of the magnetic state, whose order, uneven filling of the orbitals or slight distortion can give a site a gradient or an asymmetry that the structure's symmetry forbids. Where it makes a site's atoms differ, the largest is given. An NQR line leaves out the hyperfine field of that order, which would split it.", "The remaining notes are on the crystal's structure and ground state.", "r²SCAN can give a metal moments that are too large, or that the real one lacks, and can choose the wrong order."], "caution": "Some of these results are doubtful; see the notes after them.", "values": {"sites": {"Sc": {"Vzz_1e21_V_per_m2": 1.9, "asymmetry": 0.0, "isotope": "45Sc", "quadrupole_coupling_size_MHz": 10.1, "highest_NQR_line_MHz": 2.17}, "Mg1": {"Vzz_1e21_V_per_m2": 0.01}, "Mg2": {"Vzz_1e21_V_per_m2": 0.2, "asymmetry": 0.0, "isotope": "25Mg", "quadrupole_coupling_size_MHz": 0.982, "highest_NQR_line_MHz": 0.295}, "In1": {"Vzz_1e21_V_per_m2": -3.54, "asymmetry": 0.0, "Vzz_axis": "along c", "isotope": "115In", "quadrupole_coupling_size_MHz": 66.1, "highest_NQR_line_MHz": 11.0}, "In2": {"Vzz_1e21_V_per_m2": -9.11, "asymmetry": 0.0, "Vzz_axis": "along c", "isotope": "115In", "quadrupole_coupling_size_MHz": 170, "highest_NQR_line_MHz": 28.3}, "In3": {"Vzz_1e21_V_per_m2": -3.18, "asymmetry": 0.0, "Vzz_axis": "along c", "isotope": "115In", "quadrupole_coupling_size_MHz": 59.4, "highest_NQR_line_MHz": 9.9}}}, "structure": {"cell": {"a": 3.23, "c": 21.636}, "sites": [["Sc", "1a", 0, 0, 0], ["Mg", "2g", 0, 0, 0.1981], ["Mg", "2g", 0, 0, 0.3997], ["In", "1d", 0.5, 0.5, 0.5], ["In", "2h", 0.5, 0.5, 0.0994], ["In", "2h", 0.5, 0.5, 0.2987]], "relaxed_in": "r²SCAN", "starting_structure": "a calculated one from the Alexandria database"}, "ground_state": {"method": "r²SCAN", "program": "dft", "energy_above_hull_meV_per_atom": 47, "magnetic_order": "antiferromagnetic"}, "notes_on_the_results": {"notes": ["By Löwdin's projections, In1's p orbital along the axis of Vzz holds 1.11 electrons, and the two across it 0.84 each on average; In2's p orbital along the axis of Vzz holds 1.10 electrons, and the two across it 0.81 each on average; In3's p orbital along the axis of Vzz holds 1.11 electrons, and the two across it 0.84 each on average. These counts move charge from anions to cations, so they compare only between sites with like neighbours, and to about 0.03 electron. In our tests such counts followed large changes of a gradient, but not always those of about 10%.", "At Sc, Mg1 and Mg2, a coarser mesh of k-points may change the gradient by up to a quarter, or by 0.04 × 10²¹ V/m² where it is small.", "At Mg1 the asymmetry comes out as 0.00, and 25Mg's coupling and highest NQR line as 0.064 and 0.019 MHz. Only Vzz is given as a value, and it shows only that the gradient is near zero, since in a metal so small a one may be mostly the k-mesh's noise."]}, "run_times": {"this_property": ["r²SCAN single point with electric field gradients, 2 runs (20 atoms, spin-polarised): 33 s (392 k-points) and 40 s (242 k-points) on 16 vCPUs (AMD EPYC).", "r²SCAN single point (20 atoms, 242 k-points, spin-polarised): 54 s on 16 vCPUs (AMD EPYC).", "Together these used 34 vCPU-minutes."]}}